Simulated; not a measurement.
{"material": "amorphous SiO₂/largely crystalline HfO₂ with an oxide layer of 75% Nb and 25% Ge", "family": "dipole layers between amorphous silica and largely crystalline hafnia", "design": {"dopant": "Ge", "codopant": "Nb", "share": 75}, "added_cations_1e14_per_cm2": {"Ge": 1.81, "Nb": 5.44}, "method": "Learned potentials made this structure. NEP89 quenched the two films, and PET-MAD relaxed them, and then, with every mass set to 25 u, melted the middle of the stack at 5000 K, held it at 3200 K for 4.5 ps, cooled it to 1400 K in 9 ps and then to 100 K, and relaxed it. r²SCAN at 500 eV (PAW, Γ point, dipole correction) then relaxed it for up to 12 steps, towards 0.12 eV/Å. Atoms tagged 0 stayed where the potentials put them, and those tagged 2 moved as one body. The undoped stacks' and crystalline oxides' values were calculated beforehand in the DFT code, with the same PAW files. A threshold shift is the vacuum step of a blank, which is the same stack with a layer of HfO₂, less this stack's.", "check_against_measurements": "This method missed its check: for six elements, differences between mean shifts were 0.32 V off, where 0.25 was allowed and predicting no change gives 0.44. That supports a large change's direction, and not its size. The other quantities are unchecked. No measured shift was compared for Ge. No measured shift was compared for Nb.", "limits": "There is no silicon channel, gate metal or fixed charge, and the layer was put at the interface by hand. The potentials have no explicit long-range electrostatics. PET-MAD's energies favour large dipoles more than r²SCAN's do, so it probably exaggerates differences between layers. The slab's free faces can set its gap. The melt's height is fixed by an assumed volume for each oxide, which the added thickness mostly repeats.", "note": "This is one small glass. Its step scatters from glass to glass by 0.6 to 1.2 V, depending on the layer, so only the mean of many is a prediction. A state's shares are as the DFT code divides it among the atoms, and another division would give other shares.", "zero_of_the_shifts": "The blank only adds HfO₂ to HfO₂, which should shift nothing, yet its vacuum step lies 0.26 ± 0.05 V from that of the stack with no layer, for an unknown cause. So the zero of these shifts is unsure by about that much, and those from the blank were mostly more negative than the measured ones. This layer's mean shift is negative from the blank and positive from the stack with no layer, so the calculation doesn't show which way it moves a threshold.", "threshold_shift_of_all_cells_V": {"mean": -0.16, "standard_error": 0.061, "cells": 126, "mean_from_the_stack_with_no_layer": 0.1}, "r2SCAN": {"vacuum_step_hafnia_less_silica_eV": -0.619, "slab_gap_eV": 2.689, "highest_filled_state_shares": {"O": 0.96, "Si": 0.0, "Hf": 0.04, "Nb": 0.0, "Ge": 0.0}, "lowest_empty_state_shares": {"O": 0.33, "Si": 0.0, "Hf": 0.04, "Nb": 0.63, "Ge": 0.0}, "threshold_shift_V": -1.21, "largest_force_left_eV_per_angstrom": 0.116, "dopants": {"Ge": {"effective_coordination_number": 3.92, "oxygen_bond_angstrom": 1.759, "share_of_its_oxygens_on_Si": 0.25, "share_of_its_oxygens_on_Hf": 0.75}, "Nb": {"effective_coordination_number": 4.66, "oxygen_bond_angstrom": 1.925, "share_of_its_oxygens_on_Si": 0.12, "share_of_its_oxygens_on_Hf": 0.85}}, "Si_O_Si_bridges": 43, "oxygens_on_one_Si": 10, "O_O_bonds": 0}, "structure_from_the_learned_potentials": {"cell_angstrom": [10.5, 10.5, 29.0], "elements": "O O Si O O Si O O O O Si Si O Si O O Si Si Si O Si O O O Si Si O O O O Si Si O O O O Si O O O O O Si O Si Si O Si O O O O Si O O O O O O O O Si O Si Si Si O O Si O O O O O Hf O O O O O O Hf Hf Hf Hf O Hf Hf O O O O O O O Hf O Hf O O O O O O Hf O Hf Hf O O Hf O Hf O O O O O Hf Hf Hf O O Hf O O O Hf O O O Hf Hf O O Hf O O O O Hf Hf O O O O Nb O O O O O Nb Nb Ge O O O Nb O O Nb O O Ge O O Nb O O O", "tags": "100111001101111001110010100101000110100000010100001100010110011111110101211221212111122111112222212112211222112221221111111122221112212212112222111111111111111111111111111", "positions_angstrom": [[9.294, 6.248, 13.571], [4.109, 6.675, 7.129], [1.584, 4.051, 7.652], [4.036, 2.863, 13.84], [4.921, 5.936, 10.986], [10.064, 5.554, 12.322], [2.352, 7.379, 5.376], [8.678, 5.124, 7.27], [2.799, 1.796, 9.725], [8.823, 3.322, 9.368], [1.629, 8.667, 6.097], [4.144, 7.335, 11.088], [6.206, 9.959, 12.314], [2.0, 8.526, 9.306], [1.416, 2.192, 13.618], [1.655, 8.47, 7.723], [7.398, 9.168, 8.185], [0.375, 8.172, 11.676], [6.019, 9.822, 10.692], [2.537, 3.653, 11.626], [3.836, 0.393, 5.954], [2.869, 3.189, 7.184], [0.71, 6.577, 11.826], [0.127, 3.354, 7.488], [2.806, 4.785, 15.52], [7.943, 5.652, 5.906], [7.91, 9.407, 5.086], [9.31, 8.376, 12.072], [6.96, 10.434, 7.265], [0.608, 8.627, 10.142], [5.672, 6.67, 7.549], [6.789, 10.482, 5.644], [5.194, 10.15, 5.404], [2.89, 9.823, 9.526], [10.429, 3.473, 15.496], [5.534, 3.272, 6.311], [8.462, 7.628, 13.264], [0.074, 8.82, 5.609], [6.182, 8.06, 8.245], [6.534, 6.389, 6.218], [7.602, 4.289, 5.033], [2.514, 9.981, 5.702], [3.943, 3.288, 5.955], [4.384, 3.738, 9.735], [9.007, 8.393, 5.811], [1.791, 3.68, 13.026], [3.984, 0.674, 7.56], [2.973, 6.073, 6.123], [8.116, 2.613, 6.936], [3.692, 1.853, 5.2], [8.662, 2.79, 12.142], [1.8, 4.232, 9.251], [9.042, 3.619, 7.784], [3.614, 4.779, 5.301], [7.008, 1.477, 5.0], [4.274, 5.448, 15.599], [8.846, 6.849, 5.258], [0.218, 4.16, 12.832], [3.849, 7.486, 12.744], [8.65, 8.45, 7.41], [5.913, 5.393, 8.517], [3.752, 0.618, 9.168], [9.052, 5.202, 11.13], [8.331, 3.747, 10.871], [2.872, 3.36, 10.09], [5.539, 4.81, 9.993], [6.934, 7.272, 12.98], [6.748, 4.059, 10.718], [7.038, 2.917, 5.77], [7.382, 9.642, 9.762], [1.665, 5.462, 6.874], [1.991, 3.847, 18.564], [0.451, 6.053, 23.994], [1.648, 5.534, 16.438], [8.669, 4.329, 19.689], [8.091, 7.794, 21.985], [5.371, 0.799, 22.18], [9.844, 4.442, 18.15], [8.136, 2.542, 23.939], [1.196, 10.006, 18.974], [0.446, 2.553, 23.999], [2.886, 1.47, 14.912], [0.891, 7.397, 20.036], [8.288, 7.809, 19.248], [5.664, 6.518, 14.322], [0.444, 9.555, 24.0], [6.843, 4.293, 23.566], [4.39, 7.896, 19.406], [6.817, 6.101, 15.814], [2.142, 0.239, 16.244], [4.84, 1.073, 15.429], [4.289, 6.158, 20.359], [8.091, 4.291, 21.981], [8.136, 9.539, 23.945], [5.37, 4.298, 22.176], [1.593, 7.804, 23.571], [0.121, 0.801, 22.183], [10.008, 0.729, 19.231], [2.841, 7.81, 21.984], [3.24, 1.378, 18.614], [6.383, 8.559, 19.28], [8.091, 0.79, 21.987], [5.37, 7.802, 22.178], [7.969, 2.561, 15.375], [1.356, 7.47, 16.902], [0.119, 7.803, 22.184], [4.255, 2.549, 22.466], [6.842, 7.794, 23.569], [4.587, 4.617, 18.33], [4.07, 9.488, 17.848], [1.591, 0.803, 23.574], [8.14, 6.038, 23.94], [9.506, 2.548, 22.468], [4.399, 2.718, 20.394], [5.694, 2.547, 23.994], [2.887, 9.555, 23.944], [0.501, 1.807, 17.854], [1.37, 8.975, 12.688], [3.238, 4.434, 19.876], [6.061, 9.175, 17.148], [9.551, 2.505, 14.025], [8.026, 8.592, 17.36], [10.349, 7.341, 18.315], [4.778, 0.917, 19.657], [2.842, 4.301, 21.98], [2.892, 6.054, 23.935], [2.889, 2.556, 23.942], [9.508, 6.047, 22.467], [1.61, 5.729, 20.285], [2.44, 7.636, 18.602], [9.373, 9.37, 20.107], [9.504, 9.55, 22.471], [6.84, 0.794, 23.571], [9.388, 6.233, 20.345], [5.698, 6.047, 23.99], [4.259, 6.05, 22.462], [7.324, 5.772, 18.76], [0.12, 4.298, 22.182], [8.779, 0.694, 17.58], [6.097, 0.687, 18.113], [1.596, 4.301, 23.569], [4.254, 9.551, 22.469], [5.693, 9.546, 23.997], [2.842, 0.808, 21.987], [3.647, 10.177, 13.731], [5.157, 0.529, 9.997], [9.086, 9.81, 15.862], [6.15, 4.641, 13.648], [6.479, 1.566, 13.54], [7.05, 0.006, 15.772], [8.523, 8.602, 14.55], [2.438, 7.913, 15.206], [7.238, 1.958, 17.062], [0.704, 3.529, 17.255], [2.527, 10.478, 17.908], [2.356, 4.867, 13.963], [7.498, 3.069, 18.492], [5.212, 7.177, 17.6], [5.703, 10.376, 14.149], [0.121, 8.956, 16.289], [2.854, 7.343, 10.082], [5.947, 5.404, 17.416], [2.6, 3.224, 16.029], [9.699, 0.627, 14.685], [2.769, 8.616, 13.674], [5.909, 3.397, 16.421], [5.527, 8.61, 15.114], [5.768, 3.048, 14.454], [9.513, 2.473, 20.239], [5.108, 8.5, 10.612], [4.168, 9.647, 20.393]]}, "structure_after_r2SCAN": {"cell_angstrom": [10.5, 10.5, 29.0], "elements": "O O Si O O Si O O O O Si Si O Si O O Si Si Si O Si O O O Si Si O O O O Si Si O O O O Si O O O O O Si O Si Si O Si O O O O Si O O O O O O O O Si O Si Si Si O O Si O O O O O Hf O O O O O O Hf Hf Hf Hf O Hf Hf O O O O O O O Hf O Hf O O O O O O Hf O Hf Hf O O Hf O Hf O O O O O Hf Hf Hf O O Hf O O O Hf O O O Hf Hf O O Hf O O O O Hf Hf O O O O Nb O O O O O Nb Nb Ge O O O Nb O O Nb O O Ge O O Nb O O O", "tags": "100111001101111001110010100101000110100000010100001100010110011111110101211221212111122111112222212112211222112221221111111122221112212212112222111111111111111111111111111", "positions_angstrom": [[9.261, 6.42, 13.434], [4.109, 6.675, 7.129], [1.584, 4.051, 7.652], [4.008, 3.156, 13.762], [4.876, 5.998, 10.939], [10.026, 5.724, 12.184], [2.352, 7.379, 5.376], [8.678, 5.124, 7.27], [2.796, 1.828, 9.723], [8.807, 3.351, 9.356], [1.629, 8.667, 6.097], [4.142, 7.42, 11.024], [6.29, 10.082, 12.225], [1.998, 8.598, 9.284], [1.402, 2.406, 13.544], [1.655, 8.47, 7.723], [7.398, 9.168, 8.185], [0.355, 8.346, 11.584], [6.05, 9.883, 10.633], [2.587, 3.764, 11.578], [3.836, 0.393, 5.954], [2.869, 3.189, 7.184], [0.665, 6.748, 11.694], [0.127, 3.354, 7.488], [2.81, 5.049, 15.355], [7.943, 5.652, 5.906], [7.91, 9.407, 5.086], [9.3, 8.575, 11.967], [6.96, 10.434, 7.265], [0.589, 8.786, 10.055], [5.672, 6.67, 7.549], [6.789, 10.482, 5.644], [5.194, 10.15, 5.404], [2.911, 9.867, 9.532], [10.368, 3.767, 15.359], [5.534, 3.272, 6.311], [8.442, 7.813, 13.133], [0.074, 8.82, 5.609], [6.182, 8.06, 8.245], [6.534, 6.389, 6.218], [7.602, 4.289, 5.033], [2.514, 9.981, 5.702], [3.943, 3.288, 5.955], [4.389, 3.757, 9.687], [9.007, 8.393, 5.811], [1.779, 3.879, 12.929], [3.984, 0.674, 7.56], [2.973, 6.073, 6.123], [8.116, 2.613, 6.936], [3.692, 1.853, 5.2], [8.66, 2.915, 12.075], [1.794, 4.256, 9.238], [9.042, 3.619, 7.784], [3.614, 4.779, 5.301], [7.008, 1.477, 5.0], [4.265, 5.726, 15.389], [8.846, 6.849, 5.258], [0.214, 4.335, 12.659], [3.857, 7.659, 12.666], [8.65, 8.45, 7.41], [5.913, 5.393, 8.517], [3.761, 0.66, 9.161], [8.999, 5.333, 11.018], [8.306, 3.858, 10.818], [2.883, 3.395, 10.062], [5.512, 4.848, 9.987], [6.927, 7.466, 12.806], [6.718, 4.11, 10.716], [7.038, 2.917, 5.77], [7.418, 9.671, 9.738], [1.665, 5.462, 6.874], [1.952, 4.132, 18.452], [0.452, 6.499, 23.736], [1.672, 5.795, 16.297], [8.707, 4.753, 19.453], [8.092, 8.24, 21.728], [5.371, 1.244, 21.923], [9.883, 4.857, 17.923], [8.136, 2.988, 23.682], [1.238, 10.334, 18.884], [0.446, 2.999, 23.741], [2.907, 1.712, 14.809], [0.949, 7.914, 19.821], [8.315, 8.194, 19.082], [5.631, 6.82, 14.172], [0.444, 10.001, 23.743], [6.844, 4.739, 23.309], [4.456, 8.295, 19.21], [6.831, 6.368, 15.64], [2.13, 0.483, 16.112], [4.838, 1.301, 15.304], [4.34, 6.561, 20.12], [8.092, 4.737, 21.724], [8.136, 9.985, 23.688], [5.371, 4.744, 21.919], [1.594, 8.25, 23.314], [0.121, 1.247, 21.925], [10.031, 1.123, 19.054], [2.842, 8.256, 21.727], [3.274, 1.71, 18.376], [6.416, 8.94, 19.068], [8.092, 1.236, 21.729], [5.371, 8.248, 21.921], [7.88, 2.804, 15.089], [1.383, 7.745, 16.719], [0.119, 8.249, 21.927], [4.256, 2.995, 22.208], [6.842, 8.24, 23.312], [4.549, 4.993, 18.071], [4.123, 9.816, 17.615], [1.592, 1.249, 23.317], [8.141, 6.484, 23.682], [9.507, 2.994, 22.211], [4.405, 3.155, 20.14], [5.695, 2.993, 23.736], [2.887, 10.001, 23.687], [0.532, 2.109, 17.661], [1.374, 9.141, 12.572], [3.237, 4.865, 19.643], [6.063, 9.494, 16.927], [9.574, 2.716, 13.897], [8.056, 8.959, 17.178], [10.382, 7.773, 18.131], [4.81, 1.356, 19.447], [2.842, 4.747, 21.723], [2.892, 6.499, 23.678], [2.89, 3.002, 23.685], [9.509, 6.493, 22.21], [1.658, 6.226, 20.033], [2.497, 8.054, 18.355], [9.395, 9.779, 19.904], [9.505, 9.996, 22.214], [6.841, 1.239, 23.314], [9.408, 6.646, 20.115], [5.698, 6.493, 23.733], [4.259, 6.496, 22.205], [7.35, 6.169, 18.591], [0.121, 4.744, 21.925], [8.789, 1.061, 17.388], [6.118, 1.067, 17.898], [1.597, 4.747, 23.312], [4.255, 9.997, 22.212], [5.694, 9.992, 23.74], [2.842, 1.253, 21.73], [3.647, 10.432, 13.55], [5.18, 0.589, 9.954], [9.09, 10.024, 15.686], [6.136, 4.931, 13.461], [6.319, 1.83, 13.277], [7.066, 0.28, 15.541], [8.496, 8.788, 14.416], [2.502, 8.166, 15.068], [7.271, 2.284, 16.876], [0.722, 3.851, 17.082], [2.561, 10.758, 17.773], [2.287, 5.119, 13.822], [7.515, 3.497, 18.228], [5.271, 7.502, 17.414], [5.724, 10.662, 13.984], [0.152, 9.198, 16.034], [2.836, 7.41, 10.052], [5.997, 5.723, 17.245], [2.577, 3.499, 15.893], [9.707, 0.849, 14.52], [2.8, 8.864, 13.536], [5.906, 3.691, 16.224], [5.531, 8.846, 14.947], [5.771, 3.363, 14.281], [9.517, 2.886, 20.002], [5.129, 8.568, 10.56], [4.202, 10.077, 20.142]]}, "run_times": ["melt and quench of 2 cells with the learned potential PET-MAD, 64 runs (171 atoms): 3,231 to 6,951 s each on 4 vCPUs (AMD EPYC).", "r²SCAN relaxation, 127 runs (171 atoms): 97 to 907 s each on 16 vCPUs (AMD EPYC, Intel Xeon).", "HSE06 single point, 4 runs (171 atoms): 388 to 1,281 s each on 16 vCPUs (AMD EPYC, Intel Xeon)."]}